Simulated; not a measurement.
{"formula": "Y11Mg9Co4", "space_group": "Cmmm", "property": "Bader charges", "method": {"name": "r²SCAN, with Bader's analysis of the density", "program": "our DFT code", "known_error": "In our tests on over 100 crystals, our DFT code's and VASP's mean charges of an element differed by 0.01 e in the median, and by about 0.3 e at most, in perchlorates, where our DFT code's match a calculation with all the electrons."}, "notes": ["Sites are numbered by element in the order of the structure's list, and are given only where an element's atoms differ by 0.05 e or more.", "A Bader charge is not an oxidation state: in a salt it's usually smaller, and in an alloy it also counts how the atoms share the space.", "Our own script averages the atoms' charges, and gives any maximum of the density on a bond between two like atoms of a non-metal or metalloid to those atoms.", "The remaining notes are on the crystal's structure and ground state.", "r²SCAN puts the magnetic metals Cr, Fe and Co too low in energy beside many of their compounds, so one that has been made can seem unstable, most of all where that element is among its competing phases.", "r²SCAN can give a metal moments that are too large, or that the real one lacks, and can choose the wrong order."], "caution": "Some of these results are doubtful; see the notes after them.", "values": {"mean_charges_e": null}, "structure": {"cell": {"a": 14.651, "b": 22.103, "c": 3.678}, "sites": [["Y", "2a", 0, 0, 0], ["Y", "4g", 0.3023, 0, 0], ["Y", "4i", 0, 0.1582, 0], ["Y", "4i", 0, 0.3644, 0], ["Y", "8p", 0.2422, 0.3374, 0], ["Mg", "2c", 0.5, 0, 0.5], ["Mg", "8q", 0.1104, 0.255, 0.5], ["Mg", "8q", 0.1436, 0.0727, 0.5], ["Co", "8q", 0.1363, 0.4077, 0.5]], "relaxed_in": "r²SCAN", "starting_structure": "a calculated one from the Alexandria database"}, "ground_state": {"method": "r²SCAN", "program": "our DFT code", "energy_above_hull_meV_per_atom": 19, "magnetic_order": "antiferromagnetic", "kind_of_order_is_decided_in_this_method": false}, "notes_on_the_results": {"notes": ["A run for this analysis departs from the ground state's: a moment differs by 0.18 μB. So one of the two isn't converged, or they are in different states. For that reason its figures, which follow, don't count as the crystal's values.", "Bader charges, in e, as each element's mean: Y +1.16, Mg −0.26 and Co −2.59.", "The density has maxima away from the nuclei, whose 0.12 electrons per formula unit belong to no atom.", "Where an element's atoms differ, their charges by site are: Y1 +0.82, Y2 +1.39, Y3 +0.94, Y4 +1.39, Y5 +1.13, Mg1 +1.28, Mg2 −0.48 and Mg3 −0.42.", "The atoms' regions have mean volumes, in Å³, of: Y 21.1, Mg 24.6 and Co 35.1.", "The remaining notes are on the crystal's structure and ground state.", "The magnetic order is undecided, since the lowest states are too close to rank with confidence."]}, "run_times": {"this_property": ["Our DFT code, r²SCAN single point with Bader charges (48 atoms, 84 k-points, spin-polarised): 8.2 min on 16 vCPUs (Intel Xeon)."]}}